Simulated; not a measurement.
{"formula": "ZnIn2Te4", "space_group": "I-42m", "property": "electric field gradients and quadrupole couplings", "method": {"name": "r²SCAN+rVV10", "program": "dft", "known_error": "In our tests on 74 crystals, 83 quadrupole couplings of various elements lay typically 10% from the measured ones, and within 25% four times in five, though small ones can be far off."}, "notes": ["The gradients are for atoms at rest. Vzz is the tensor's principal value of largest size. A coupling is the size of eQVzz/h, for the isotope's tabulated quadrupole moment Q (Stone, IAEA, INDC(NDS)-0833, 2021).", "Spin–orbit coupling is left out, which can move the gradients at and beside In and Te. In our tests it moved some heavy elements' by next to nothing, and Bi's in Bi₂Se₃ by over half.", "The remaining notes are on the crystal's structure and ground state.", "Without spin–orbit coupling, a narrow gap in r²SCAN+rVV10 of a compound of Sb, Te, Hg or Tl can be too wide as well as too narrow.", "With spin–orbit coupling a gap in r²SCAN+rVV10 is usually too narrow, so it needn't be nearer the real one than the gap without."], "values": {"sites": {"Zn": {"Vzz_1e21_V_per_m2": 0.71, "asymmetry": 0.0, "isotope": "67Zn", "quadrupole_coupling_size_MHz": 2.1, "highest_NQR_line_MHz": 0.63}, "In": {"Vzz_1e21_V_per_m2": -1.45, "asymmetry": 0.0, "Vzz_axis": "along c", "isotope": "115In", "quadrupole_coupling_size_MHz": 27.0, "highest_NQR_line_MHz": 4.5}, "Te": {"Vzz_1e21_V_per_m2": -27.5, "asymmetry": 0.38}}}, "structure": {"cell": {"a": 6.195, "c": 12.246}, "sites": [["Zn", "2a", 0, 0, 0], ["In", "4d", 0, 0.5, 0.25], ["Te", "8i", 0.2363, 0.2363, 0.3927]], "relaxed_in": "r²SCAN+rVV10", "starting_structure": "a calculated one from the Alexandria database"}, "ground_state": {"method": "r²SCAN+rVV10", "program": "dft", "energy_above_hull_meV_per_atom": 0, "magnetic_order": "none"}, "notes_on_the_results": {"notes": ["By Löwdin's projections, In's p orbital along the axis of Vzz holds 0.60 electrons, and the two across it 0.58 each on average. These counts move charge from anions to cations, so they compare only between sites with like neighbours, and to about 0.03 electron. In our tests an imbalance of under 0.2 electron followed the gradient poorly."]}, "run_times": {"this_property": ["r²SCAN+rVV10 single point with electric field gradients (7 atoms, 200 k-points): 21 s on 4 vCPUs (AMD EPYC).", "r²SCAN+rVV10 single point (7 atoms, 200 k-points): 31 s on 4 vCPUs (AMD EPYC).", "Together these used 3.5 vCPU-minutes."]}}